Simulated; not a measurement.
{"formula": "ZrO2", "space_group": "P4/n", "property": "orbital make-up of the electronic states", "method": {"name": "r²SCAN, with Löwdin's projections of the states", "program": "our DFT code", "known_error": "In our tests on 61 crystals, our DFT code and VASP agreed within 0.05 eV on a centre and 1 point on a share nine times in ten, but another choice of orbitals often changes a share by 10 to 60% of itself, and typically moves a centre by 0.1 eV, or by 0.3 for an early metal's d and 0.7 for a metal's p."}, "notes": ["Our DFT code projects the states on free atoms' orbitals, made orthogonal by Löwdin's method, and our own script averages over energy, so counts and shares are approximate.", "A shell's centre is the mean energy of the middle 80% of its filled states, over all its element's atoms, and its marks are the means around their 10% and 90% points. Its count includes its share of the bonds, so a formally empty shell has one too.", "What a shell has below the lowest energy that is counted, as in the 2s bands of N, O and F, is left out, so its count can be short.", "Energies are from the valence-band top, and states are counted down to −12 eV. A shell may have gaps between its marks, so its centre is a mean and needn't be a level. Weight in a distant band can pull a mark far out, and the centre too.", "The shares of the highest filled and the lowest empty state are means over any states that are degenerate with them. Those within 0.3 eV can differ, since a flatter band nearby can outweigh that state.", "The rest of the states lies in shells that aren't named, such as most elements' outer s, or in no orbital, as between the atoms. Most metals' empty p shells aren't projected on, so their neighbours' counts and shares take in part of that weight.", "The remaining notes are on the crystal's structure and ground state.", "The gap in r²SCAN is typically 20 to 30% too narrow, by our tests."], "values": {"filled_shells": {"Zr 4d": {"electrons_per_atom": 1.7, "centre_eV": -3.32, "lower_mark_eV": -4.8, "upper_mark_eV": -1.2}, "O 2p": {"electrons_per_atom": 4.9, "centre_eV": -2.29, "lower_mark_eV": -4.4, "upper_mark_eV": -0.4}}, "shares_within_0.3_eV_of_the_valence_band_top_percent": {"O 2p": 95, "Zr 4d": 3, "the rest": 2}, "shares_within_0.3_eV_of_the_conduction_band_bottom_percent": {"Zr 4d": 90, "O 2p": 7, "the rest": 3}, "shares_of_the_highest_filled_state_percent": {"O 2p": 97, "Zr 4d": 2, "the rest": 2}, "shares_of_the_lowest_empty_state_percent": {"Zr 4d": 91, "O 2p": 4, "the rest": 5}}, "structure": {"origin_choice": 2, "cell": {"a": 8.081, "c": 5.03}, "sites": [["Zr", "2c", 0.25, 0.25, 0.1819], ["Zr", "8g", 0.0751, 0.6177, 0.2458], ["O", "2a", 0.25, 0.75, 0], ["O", "2b", 0.25, 0.75, 0.5], ["O", "8g", 0.0432, 0.1607, 0.9248], ["O", "8g", 0.0462, 0.36, 0.3885]], "relaxed_in": "r²SCAN", "starting_structure": "a calculated one from the Materials Project"}, "ground_state": {"method": "r²SCAN", "program": "our DFT code", "energy_above_hull_meV_per_atom": 48, "magnetic_order": "none"}, "notes_on_the_results": {"notes": ["The remaining notes are on the crystal's structure and ground state.", "The crystal lies 48 meV per atom above another structure of this formula, a measured one (COD 2300296) in space group P2_1/c."]}, "run_times": {"this_property": ["Our DFT code, r²SCAN single point with density of states (30 atoms, 45 k-points, 539-point k-mesh for the density of states): 23 s on 16 vCPUs (AMD EPYC)."]}}